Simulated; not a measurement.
{"formula": "C12H32Br2CoO10", "space_group": "P-1", "property": "Bader charges", "method": {"name": "r²SCAN+rVV10, with Bader's analysis of the density", "program": "our DFT code", "known_error": "In our tests on over 100 crystals, our DFT code's and VASP's mean charges of an element differed by 0.01 e in the median, and by about 0.3 e at most, in perchlorates, where our DFT code's match a calculation with all the electrons."}, "notes": ["Sites are numbered by element in the order of the structure's list, and are given only where an element's atoms differ by 0.05 e or more.", "A Bader charge is not an oxidation state: in a salt it's usually smaller, and in an alloy it also counts how the atoms share the space.", "Our own script averages the atoms' charges, and gives any maximum of the density on a bond between two like atoms of a non-metal or metalloid to those atoms.", "The remaining notes are on the crystal's structure and ground state.", "Without a U, the gap in r²SCAN+rVV10 of a compound with moments on an open d shell can be several times too narrow.", "r²SCAN+rVV10 can choose the wrong magnetic order, or give one to a crystal that really has none."], "values": {"mean_charges_e": {"Co": 1.37, "H": 0.19, "C": 0.47, "O": -1.18, "Br": -0.71}, "charges_of_unlike_sites_e": {"H1": 0.64, "H2": 0.05, "H3": 0.63, "H4": 0.64, "H5": 0.05, "H6": 0.05, "H7": 0.04, "H8": 0.07, "H9": 0.03, "H10": 0.05, "H11": 0.61, "H12": 0.04, "H13": 0.05, "H14": 0.01, "H15": 0.03, "H16": 0.08, "O1": -1.13, "O2": -1.25, "O3": -1.12, "O4": -1.26, "O5": -1.13}, "mean_basin_volumes_Å3": {"Co": 9.8, "H": 5.5, "C": 7.6, "O": 14.5, "Br": 39.5}}, "structure": {"cell": {"a": 6.369, "b": 8.738, "c": 9.543, "alpha": 103.33, "beta": 100.04, "gamma": 91.41}, "sites": [["Co", "1a", 0, 0, 0], ["H", "2i", 0.0085, 0.8408, 0.198], ["H", "2i", 0.0849, 0.583, 0.3444], ["H", "2i", 0.1543, 0.2566, 0.9329], ["H", "2i", 0.1192, 0.7877, 0.7781], ["H", "2i", 0.1799, 0.1702, 0.4716], ["H", "2i", 0.1454, 0.5648, 0.9138], ["H", "2i", 0.2077, 0.8697, 0.5836], ["H", "2i", 0.2431, 0.4145, 0.3366], ["H", "2i", 0.2673, 0.4443, 0.6039], ["H", "2i", 0.3101, 0.153, 0.6494], ["H", "2i", 0.326, 0.8978, 0.8606], ["H", "2i", 0.3359, 0.914, 0.4436], ["H", "2i", 0.3525, 0.629, 0.5748], ["H", "2i", 0.3542, 0.5879, 0.1627], ["H", "2i", 0.3839, 0.6074, 0.8512], ["H", "2i", 0.4082, 0.7619, 0.1029], ["C", "2i", 0.1288, 0.4834, 0.3932], ["C", "2i", 0.1791, 0.1062, 0.5577], ["C", "2i", 0.1966, 0.9327, 0.4962], ["C", "2i", 0.2169, 0.5427, 0.555], ["C", "2i", 0.3176, 0.5539, 0.9286], ["C", "2i", 0.4247, 0.635, 0.0827], ["O", "2i", 0.0143, 0.8684, 0.3855], ["O", "2i", 0.0185, 0.1933, 0.9094], ["O", "2i", 0.0567, 0.6211, 0.6273], ["O", "2i", 0.1718, 0.8816, 0.8558], ["O", "2i", 0.3515, 0.3889, 0.897], ["Br", "2i", 0.3454, 0.1129, 0.1934]], "relaxed_in": "r²SCAN+rVV10", "starting_structure": "a measured one from the Crystallography Open Database"}, "ground_state": {"method": "r²SCAN+rVV10", "program": "our DFT code", "energy_above_hull_meV_per_atom": 158, "magnetic_order": "antiferromagnetic"}, "notes_on_the_results": {"notes": ["The remaining notes are on the crystal's structure and ground state.", "Its volume ends 6% smaller than in the measured structure from which it began. The calculation leaves out thermal and zero-point expansion."]}, "run_times": {"this_property": ["Our DFT code, r²SCAN+rVV10 single point with Bader charges (114 atoms, 48 k-points, spin-polarised): 4.3 min on 16 vCPUs (Intel Xeon)."]}}